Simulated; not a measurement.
{"material": "amorphous Si₈₅Mg₁₅ oxynitride with 79% N", "family": "silicate glasses and oxynitrides", "design": {"base": "Si", "second": "Mg", "second_percent": 15, "third": null, "third_percent": 0, "fourth": null, "fourth_percent": 0, "nitrogen": 79}, "nominal_atomic_percent": {"Mg": 6.45, "N": 45.04, "O": 11.97, "Si": 36.54}, "method": "One cell of this glass, which learned potentials quenched from the melt and DFT then relaxed. One cell's values scatter about the glass's. Springs kept the hot anions from pairing. So fast a quench leaves more disorder than a real glass has, and the composition may really crystallise or unmix. VASP then calculated the cells in r²SCAN+rVV10 at one k-point, without spin. A cell counts as relaxed if no force is over 0.15 eV/Å. A learned potential proposes how the ions follow a strain or a field, and directions in which it slides are pinned. That can leave one cell's modulus a fifth too high. The moduli are Voigt's averages, an upper bound. Neighbours are counted within 1.32 times the cation's usual distance to its three nearest anions, and their means are over the cations. The mean bond length averages each kind of bond's median. The formation energy is from the elements' crystals and molecules, whose runs had their own cutoff and k-meshes, with no correction. The electrons' responses are plain r²SCAN's. The spectrum is of independent electrons on a finer mesh, with the empty bands raised by HSE06's shift. Tauc's line is fitted where α is 30,000 to 200,000 per cm, and no gap is given where it ends well below the cells' lowest transitions. The index is at 633 nm, from ε∞ in a finite field, with that spectrum's dispersion.", "check_against_measurements": {"summary": "Against measurements on dense films and bulk glasses of oxides and oxynitrides, this method's mean error, and its root-mean-square error in a change, were: density 1% low and 5% (45 cases); Young's modulus 18% low and 21% (29 cases); index 1% high and 3% (34 cases); dielectric constant κ 3% low and 37% (76 cases); Tauc gap 13% low and 23% (31 cases, and 1 with no value). Over amorphous materials of all sorts, they were 1% high and 2% for 50 bond lengths, and 1% high and 13% for 53 coordination numbers. No formation energy or thermal conductivity was compared.", "properties": {"density": {"bar": "met", "least_change_taken_as_resolved": "12%"}, "Young's modulus": {"bar": "missed, with an error in a change of 21% (23% among films), against a bar of 11% and 64% for predicting no change", "least_change_taken_as_resolved": "26%"}, "refractive index": {"bar": "missed, with an error in a change of 4.1% among films, against a bar of 3.5% and 19% for predicting no change", "least_change_taken_as_resolved": "7%"}, "dielectric constant κ": {"bar": "missed, with an error in a change of 37% (45% among films), against a bar of 15% and 90% for predicting no change", "least_change_taken_as_resolved": "45%"}, "Tauc gap": {"bar": "missed, with an error in a change of 23%, against a bar of 9% and 39% for predicting no change", "least_change_taken_as_resolved": "26%"}, "mean bond length": {"bar": "missed, with an error in a change of 2.7% among films, against a bar of 2% and 22% for predicting no change", "least_change_taken_as_resolved": "4%"}, "mean coordination number": {"bar": "missed, with an error in a change of 13% (15% among films), against a bar of 10% and 69% for predicting no change", "least_change_taken_as_resolved": "17%"}}}, "atoms_in_the_cell": {"Mg": 6, "N": 44, "O": 12, "Si": 36}, "density_g_per_cm3": 2.88, "youngs_modulus_gpa": 210.973, "mean_coordination": 4.095, "mean_bond_length_angstrom": 1.779, "formation_energy_ev_per_atom": -1.467, "static_dielectric_constant": 7.765, "refractive_index": 1.906, "tauc_gap_ev": 5.246, "bulk_modulus_gpa": 140.578, "shear_modulus_gpa": 84.398, "electronic_dielectric_constant": 3.542, "hse06_gap_between_levels_at_gamma_ev": 4.566, "failures": [], "structure_from_the_learned_potential": {"cubic_cell_side_angstrom": 10.426, "positions_angstrom": {"Mg": [[1.787, 1.273, 7.479], [0.556, 6.994, 5.332], [6.97, 8.42, 4.793], [8.277, 5.287, 4.058], [4.261, 0.15, 6.196], [8.105, 0.932, 1.117]], "N": [[2.975, 3.805, 7.634], [4.742, 5.99, 6.76], [3.551, 9.742, 10.141], [3.307, 4.346, 5.025], [0.346, 0.556, 6.25], [9.92, 4.896, 5.333], [3.967, 5.152, 2.618], [8.059, 0.093, 6.839], [2.836, 3.293, 10.305], [0.078, 7.885, 3.25], [8.64, 8.889, 9.078], [2.134, 1.1, 1.343], [2.308, 6.518, 6.364], [4.083, 10.029, 2.671], [0.26, 2.599, 1.284], [0.798, 2.453, 9.052], [6.337, 5.953, 1.369], [0.64, 0.296, 3.474], [8.492, 1.231, 9.528], [8.769, 3.545, 7.846], [9.744, 8.239, 6.502], [2.724, 1.456, 5.506], [6.492, 4.042, 3.626], [3.765, 7.376, 4.305], [6.929, 7.644, 7.161], [0.906, 2.725, 3.92], [5.131, 2.848, 6.155], [6.652, 1.051, 2.521], [3.863, 1.151, 7.999], [4.751, 1.289, 0.3], [9.786, 4.986, 2.602], [9.009, 4.011, 10.263], [5.889, 10.372, 4.926], [9.059, 6.042, 7.94], [7.6, 2.252, 4.899], [3.631, 7.598, 1.428], [1.45, 5.722, 3.687], [4.317, 8.735, 6.964], [8.686, 9.884, 4.461], [1.618, 5.814, 1.121], [5.146, 7.637, 9.482], [6.68, 5.458, 8.933], [7.272, 4.916, 6.137], [10.14, 7.206, 0.409]], "O": [[1.086, 5.264, 9.015], [5.249, 3.203, 8.994], [7.629, 8.141, 1.002], [4.496, 2.072, 3.64], [2.263, 7.489, 9.502], [7.712, 6.999, 3.582], [5.51, 3.535, 1.18], [4.17, 5.465, 10.369], [5.857, 8.271, 2.902], [6.083, 10.032, 8.682], [8.393, 2.766, 2.127], [9.412, 9.772, 1.478]], "Si": [[3.76, 2.697, 4.96], [1.54, 2.243, 0.236], [4.384, 2.749, 7.698], [5.308, 0.599, 3.422], [3.101, 5.703, 4.002], [5.691, 6.133, 10.142], [1.116, 1.215, 4.912], [7.471, 0.564, 5.259], [9.396, 2.63, 9.13], [9.488, 3.792, 1.436], [1.074, 6.526, 10.097], [3.764, 7.385, 6.122], [0.431, 4.381, 4.0], [5.604, 8.438, 8.013], [7.961, 10.417, 8.533], [8.7, 7.714, 7.699], [3.23, 5.116, 6.567], [1.932, 3.9, 8.955], [9.922, 9.458, 3.148], [4.596, 0.369, 9.296], [4.211, 8.306, 2.876], [8.308, 4.88, 8.992], [0.459, 6.478, 2.328], [7.216, 2.464, 3.207], [5.565, 4.688, 2.308], [3.596, 0.287, 1.164], [9.53, 9.85, 6.074], [0.965, 1.66, 2.528], [6.524, 3.531, 5.395], [3.611, 8.089, 10.191], [6.359, 5.945, 7.224], [4.548, 2.949, 0.037], [3.278, 5.904, 1.282], [6.96, 7.301, 2.19], [8.997, 4.769, 6.697], [9.074, 8.487, 0.325]]}}, "structure_relaxed_by_dft": {"cubic_cell_side_angstrom": 10.425, "positions_angstrom": {"Mg": [[1.801, 1.247, 7.494], [0.559, 6.993, 5.312], [6.979, 8.424, 4.781], [8.283, 5.294, 4.068], [4.264, 0.155, 6.19], [8.091, 0.918, 1.123]], "N": [[2.978, 3.807, 7.634], [4.746, 6.0, 6.752], [3.551, 9.742, 10.132], [3.305, 4.344, 5.025], [0.362, 0.534, 6.257], [9.924, 4.885, 5.34], [3.97, 5.161, 2.627], [8.06, 0.089, 6.839], [2.842, 3.29, 10.304], [0.069, 7.879, 3.245], [8.646, 8.889, 9.074], [2.124, 1.089, 1.337], [2.314, 6.517, 6.349], [4.078, 10.029, 2.665], [0.269, 2.606, 1.288], [0.797, 2.448, 9.058], [6.342, 5.966, 1.362], [0.632, 0.303, 3.477], [8.48, 1.228, 9.538], [8.778, 3.542, 7.852], [9.736, 8.224, 6.486], [2.725, 1.459, 5.508], [6.497, 4.054, 3.621], [3.75, 7.393, 4.302], [6.928, 7.643, 7.165], [0.902, 2.723, 3.925], [5.133, 2.854, 6.152], [6.646, 1.051, 2.523], [3.875, 1.151, 7.995], [4.747, 1.295, 0.306], [9.784, 4.984, 2.603], [9.002, 4.003, 10.271], [5.889, 10.365, 4.924], [9.049, 6.039, 7.942], [7.593, 2.252, 4.894], [3.636, 7.597, 1.421], [1.445, 5.726, 3.687], [4.313, 8.744, 6.964], [8.689, 9.882, 4.462], [1.616, 5.816, 1.124], [5.136, 7.631, 9.47], [6.68, 5.454, 8.934], [7.276, 4.919, 6.133], [10.119, 7.187, 0.409]], "O": [[1.085, 5.25, 9.022], [5.257, 3.199, 8.992], [7.624, 8.179, 1.01], [4.496, 2.072, 3.635], [2.241, 7.495, 9.506], [7.719, 7.0, 3.579], [5.515, 3.545, 1.183], [4.169, 5.462, 10.371], [5.855, 8.27, 2.91], [6.084, 10.032, 8.683], [8.406, 2.748, 2.138], [9.427, 9.776, 1.472]], "Si": [[3.761, 2.699, 4.956], [1.543, 2.245, 0.238], [4.387, 2.75, 7.696], [5.305, 0.592, 3.42], [3.096, 5.71, 4.012], [5.687, 6.135, 10.137], [1.118, 1.216, 4.92], [7.471, 0.559, 5.256], [9.392, 2.621, 9.135], [9.484, 3.785, 1.442], [1.064, 6.514, 10.1], [3.765, 7.396, 6.114], [0.432, 4.382, 4.004], [5.599, 8.435, 8.009], [7.957, 10.414, 8.534], [8.7, 7.711, 7.696], [3.238, 5.119, 6.57], [1.938, 3.892, 8.954], [9.928, 9.454, 3.146], [4.598, 0.378, 9.301], [4.205, 8.309, 2.871], [8.306, 4.876, 8.999], [0.454, 6.471, 2.324], [7.211, 2.467, 3.202], [5.566, 4.703, 2.305], [3.594, 0.285, 1.157], [9.533, 9.842, 6.072], [0.968, 1.66, 2.527], [6.526, 3.534, 5.393], [3.602, 8.09, 10.184], [6.362, 5.945, 7.224], [4.554, 2.956, 0.039], [3.277, 5.905, 1.286], [6.963, 7.312, 2.186], [8.997, 4.764, 6.701], [9.076, 8.487, 0.321]]}}, "run_times": ["melt and quench on the learned potential PET-MAD-S 1.6 (with VASP's single points, to correct its pressure), 6 runs (98 to 102 atoms): 6,856 to 10,928 s each on 4 vCPUs (AMD EPYC).", "r²SCAN+rVV10 relaxation in VASP, 6 runs (98 to 102 atoms): 195 to 355 s each on 16 vCPUs (AMD EPYC, Intel Xeon).", "r²SCAN response to a field in VASP, 4 runs (98 to 102 atoms): 616 to 1,294 s each on 16 vCPUs (AMD EPYC).", "r²SCAN+rVV10 force constants in VASP, 4 runs (98 to 102 atoms): 480 to 744 s each on 16 vCPUs (AMD EPYC).", "r²SCAN+rVV10 elastic constants in VASP, 6 runs (98 to 102 atoms): 547 to 704 s each on 16 vCPUs (AMD EPYC, Intel Xeon).", "HSE06 levels in VASP, 4 runs (98 to 102 atoms): 75 to 144 s each on 16 vCPUs (AMD EPYC, Intel Xeon).", "r²SCAN optical spectrum in VASP, 4 runs (98 to 102 atoms): 301 to 722 s each on 16 vCPUs (AMD EPYC, Intel Xeon)."]}